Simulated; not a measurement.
{"formula": "BP", "crystal": "BP", "space_group": "F-43m", "property": "how much a point defect lowers the lattice thermal conductivity", "of": {"defect": "As on P's site", "site": "4c (0.25, 0.25, 0.25)", "charge": 0, "unpaired_electrons": 0, "guest's_distance_from_that_site_in_r²SCAN_Å": 0.0, "masses_amu": {"As": 74.9, "P": 31.0}, "1e20_per_cm3_as_percent_of_the_atoms": 0.12}, "series": ["Defects on P's site in BP, at a charge of 0, as scatterers of heat", "As on P's site in BP, at each charge, as a scatterer of heat", "As on P's site in different crystals, at a charge of 0, as a scatterer of heat"], "method": {"programs": "VASP 6.6.1 for the forces, phono3py 4.13 for three-phonon scattering and the Boltzmann equation, FourPhonon 1.3 for four-phonon scattering, and our own scripts for the sum over the three lowest branches, isotope scattering (by Tamura's formula), relaxations, force constants and T-matrix", "steps": ["The defect's spin and starting structure were taken from a separate search of ours in VASP, among several structures. By that search's energies in r²SCAN, set against HSE06's band edges, this is its stable charge for Fermi levels from 0 to 1.96 eV above the valence-band top, in a gap of 1.96 eV.", "It was relaxed in r²SCAN in supercells of 64 and 216 sites, and from r²SCAN's structure in HSE06 and in PBEsol in 64, each at that method's own lattice constants. Since one k-point can distort a defect in the small supercell, r²SCAN relaxed it there with 4 symmetric ones, and the force that one alone then leaves was taken out of the other two methods' relaxations. Its distances and stretching constants are given for the large supercell in r²SCAN, and for the small one in the other two.", "In each of those, force constants were calculated for the guest and its first neighbours, and for any far-moved or spin-bearing atoms and their neighbours, by moves of ±0.02 Å, with symmetry used for equivalent atoms. In r²SCAN's small supercell that was done for the nearest 17 atoms, out to about the second neighbours, and every method takes the outer ones' part from there. HSE06 and PBEsol take the change from the small supercell to the large one from r²SCAN. Further out, to about 9 Å, the change in the force constants comes from the defect's strain and the pure crystal's third-order constants.", "Each phonon's rate of scattering is the T-matrix's, which holds to all orders for one defect in an endless crystal (after Mingo and others, 2010). It's averaged over the defect's orientations, multiplied by the concentration, and added to the phonon's other rates. A rate that is given for a frequency is a weighted mean over the phonons within about 12% of it, each scaled to it as the fourth power (or within about 20% and as the square, for the pure crystal's). So near a sharp resonance it can be far from the rate at that very frequency. Mass and bonds interfere, so their separate parts don't add up to the whole. A resonance here is a frequency at which one scattering channel's phase shift rises through an odd multiple of π/2, where that channel scatters as strongly as it can. It may be sharp or very broad, and is counted only if the shift goes on by at least 0.1π before it falls back. The shifts are found with the crystal's spectrum smoothed over about 0.2% of its highest frequency, so a resonance that needs a sharper feature of that spectrum, such as a flat band's edge, isn't counted. In 200 tests on coarser grids of frequencies and wavevectors, 96% gave the same result within 3%. In the others the lowest resonance moved by up to 60%, or was found on only one grid.", "The pure crystal was relaxed in each method, at 0 K and with no thermal expansion. HSE06's was relaxed in r²SCAN with the hybrid's change in the forces and stress added, as found in a supercell of 64 atoms.", "Its harmonic force constants come from moving each atom by ±0.02 Å, in r²SCAN in a supercell of 216 atoms. HSE06's and PBEsol's are those, plus the method's own difference from r²SCAN in 64 atoms. Each supercell has one k-point, away from Γ, and a cutoff of 420 eV. The dipoles' long-range part has VASP's Born charges in PBEsol, and the electronic permittivity in r²SCAN from our DFT code.", "Its third- and fourth-order constants were fitted to the forces in small, randomly shaken supercells, in r²SCAN and in PBEsol. HSE06 has no fit of its own. It takes r²SCAN's, with the third order multiplied by 1.04, the ratio of the two methods' cubic forces in one shaken supercell.", "The conductivity is the lattice's alone, with three-phonon, four-phonon and natural isotope scattering, and is a mean over directions unless one is named. Relaxation times were summed over a mesh of 29,791 wavevectors, except in the three lowest branches, which our own script summed over 6,000 distinct ones that crowd towards Γ. There the three- and four-phonon rates are interpolated, with the three-phonon ones near Γ calculated on meshes two and four times as fine. For longer waves than were calculated, both are taken to fall as the square of the frequency. What the full solution of the Boltzmann equation adds to the relaxation times' result was taken from a mesh of 9,261 wavevectors, and the tunnelling between branches was added."], "known_error": "This method missed our pass mark against measurements at 300 K. For 11 impurities that give few free carriers, r²SCAN's added thermal resistivity is typically off by a factor of 1.6, either way, where the mark was 1.5. The worst three are off by 2.5 to 3, and the conductivity itself typically by 22%. Of 21 pairs of their samples that differ clearly, 15 are in the right order. A twelfth impurity gave no result. The change in the force constants is cut off beyond the nearest atoms, in every method alike. Against r²SCAN's own forces for a frozen sound wave, on ten dopants, that put the bonds' part of the scattering off by about 10% in the middle of the acoustic band, and by a typical factor of 1.5 (2.7 at worst) at the lowest frequencies tested, either way. Against published calculations of 12 defects, r²SCAN's added resistivity is within 40% for nine. For three shallow dopants it's about two to four times smaller than theirs, which we haven't explained."}, "results": {"r²SCAN": {"mean_conductivity_at_300_K_W_per_m_K": {"pure": 452, "1e17 per cm³": 449, "1e18 per cm³": 433, "1e19 per cm³": 349, "1e20 per cm³": 189, "1e21 per cm³": 73.9}, "defects_per_cm3_that_lower_it_by": {"a tenth": 2.9e+18, "half": 6e+19}, "with_1e20_defects_per_cm3": {"fall_at_300_K_percent": 58, "added_thermal_resistivity_at_300_K_m_K_per_kW": 3.1, "conductivity_at_300_K_with_part_of_the_scattering_W_per_m_K": {"the change of mass alone": 192, "the change of the bonds alone": 437}, "other_conductivities_W_per_m_K": {"at 200 K": {"pure": 903, "with_defects": 313}, "at 400 K": {"pure": 297, "with_defects": 142}, "at 600 K": {"pure": 177, "with_defects": 99.0}, "with boundaries that limit free paths to 20 nm, at 300 K": {"pure": 34.1, "with_defects": 27.9}, "with boundaries that limit free paths to 100 nm, at 300 K": {"pure": 105, "with_defects": 63.5}, "with boundaries that limit free paths to 1000 nm, at 300 K": {"pure": 272, "with_defects": 113}}, "below_which_half_of_the_heat_is_carried_by_relaxation_times_at_300_K": {"frequency_THz": {"pure": 5.7}, "free_path_nm": {"pure": 540}}, "mean_scattering_rates_of_phonons_at_300_K_per_ns": {"1.5 THz": {"by_the_defects": 0.076, "by_their_mass_alone": 0.075, "by_their_bonds_alone": 0.00038, "in_the_pure_crystal": 2.3}, "2 THz": {"by_the_defects": 0.26, "by_their_mass_alone": 0.26, "by_their_bonds_alone": 0.0012, "in_the_pure_crystal": 4.8}, "3 THz": {"by_the_defects": 1.8, "by_their_mass_alone": 1.7, "by_their_bonds_alone": 0.0073, "in_the_pure_crystal": 7.2}, "4 THz": {"by_the_defects": 9.7, "by_their_mass_alone": 8.6, "by_their_bonds_alone": 0.031, "in_the_pure_crystal": 6.8}, "6 THz": {"by_the_defects": 210, "by_their_mass_alone": 170, "by_their_bonds_alone": 0.41, "in_the_pure_crystal": 15}, "8 THz": {"by_the_defects": 86, "by_their_mass_alone": 85, "by_their_bonds_alone": 3.0, "in_the_pure_crystal": 36}}}, "lowest_resonance": {"frequency_THz": 6.3}, "the_guest's_neighbours": [{"to": "4 B", "distance_Å": 2.04, "stretching_constant_eV_per_Å2": 9.6}], "P's_neighbours_in_the_pure_crystal": [{"to": "4 B", "distance_Å": 1.96, "stretching_constant_eV_per_Å2": 9.3}], "principal_stiffnesses_against_moving_that_atom_alone_eV_per_Å2": {"As": [22.6, 22.6, 22.6], "P in the pure crystal": [23.3, 23.3, 23.3]}}, "HSE06": {"mean_conductivity_at_300_K_W_per_m_K": {"pure": 513, "1e17 per cm³": 510, "1e18 per cm³": 489, "1e19 per cm³": 386, "1e20 per cm³": 205, "1e21 per cm³": 80.3}, "defects_per_cm3_that_lower_it_by": {"a tenth": 2.5e+18, "half": 5.2e+19}, "with_1e20_defects_per_cm3": {"fall_at_300_K_percent": 60, "added_thermal_resistivity_at_300_K_m_K_per_kW": 2.9, "conductivity_at_300_K_with_part_of_the_scattering_W_per_m_K": {"the change of mass alone": 208, "the change of the bonds alone": 494}, "other_conductivities_W_per_m_K": {"at 200 K": {"pure": 1010, "with_defects": 340}, "at 400 K": {"pure": 339, "with_defects": 154}, "at 600 K": {"pure": 202, "with_defects": 107}, "with boundaries that limit free paths to 20 nm, at 300 K": {"pure": 35.3, "with_defects": 28.9}, "with boundaries that limit free paths to 100 nm, at 300 K": {"pure": 112, "with_defects": 66.8}, "with boundaries that limit free paths to 1000 nm, at 300 K": {"pure": 305, "with_defects": 120}}, "below_which_half_of_the_heat_is_carried_by_relaxation_times_at_300_K": {"frequency_THz": {"pure": 5.9}, "free_path_nm": {"pure": 550}}, "mean_scattering_rates_of_phonons_at_300_K_per_ns": {"1.5 THz": {"by_the_defects": 0.074, "by_their_mass_alone": 0.073, "by_their_bonds_alone": 0.00039, "in_the_pure_crystal": 2.2}, "2 THz": {"by_the_defects": 0.26, "by_their_mass_alone": 0.25, "by_their_bonds_alone": 0.0013, "in_the_pure_crystal": 4.2}, "3 THz": {"by_the_defects": 1.8, "by_their_mass_alone": 1.7, "by_their_bonds_alone": 0.0074, "in_the_pure_crystal": 6.2}, "4 THz": {"by_the_defects": 9.5, "by_their_mass_alone": 8.3, "by_their_bonds_alone": 0.031, "in_the_pure_crystal": 6.6}, "6 THz": {"by_the_defects": 200, "by_their_mass_alone": 170, "by_their_bonds_alone": 0.42, "in_the_pure_crystal": 12}, "8 THz": {"by_the_defects": 86, "by_their_mass_alone": 85, "by_their_bonds_alone": 3.0, "in_the_pure_crystal": 32}}}, "lowest_resonance": {"frequency_THz": 6.3}, "the_guest's_neighbours": [{"to": "4 B", "distance_Å": 2.03, "stretching_constant_eV_per_Å2": 10.4}], "P's_neighbours_in_the_pure_crystal": [{"to": "4 B", "distance_Å": 1.96, "stretching_constant_eV_per_Å2": 10.1}], "principal_stiffnesses_against_moving_that_atom_alone_eV_per_Å2": {"As": [23.5, 23.5, 23.5], "P in the pure crystal": [24.1, 24.1, 24.1]}}, "PBEsol": {"mean_conductivity_at_300_K_W_per_m_K": {"pure": 475, "1e17 per cm³": 473, "1e18 per cm³": 453, "1e19 per cm³": 358, "1e20 per cm³": 193, "1e21 per cm³": 76.0}, "defects_per_cm3_that_lower_it_by": {"a tenth": 2.5e+18, "half": 5.3e+19}, "with_1e20_defects_per_cm3": {"fall_at_300_K_percent": 59, "added_thermal_resistivity_at_300_K_m_K_per_kW": 3.1, "conductivity_at_300_K_with_part_of_the_scattering_W_per_m_K": {"the change of mass alone": 196, "the change of the bonds alone": 457}, "other_conductivities_W_per_m_K": {"at 200 K": {"pure": 938, "with_defects": 321}, "at 400 K": {"pure": 314, "with_defects": 143}, "at 600 K": {"pure": 187, "with_defects": 99.4}, "with boundaries that limit free paths to 20 nm, at 300 K": {"pure": 33.5, "with_defects": 27.5}, "with boundaries that limit free paths to 100 nm, at 300 K": {"pure": 104, "with_defects": 62.9}, "with boundaries that limit free paths to 1000 nm, at 300 K": {"pure": 280, "with_defects": 113}}, "below_which_half_of_the_heat_is_carried_by_relaxation_times_at_300_K": {"frequency_THz": {"pure": 5.5}, "free_path_nm": {"pure": 600}}, "mean_scattering_rates_of_phonons_at_300_K_per_ns": {"1.5 THz": {"by_the_defects": 0.085, "by_their_mass_alone": 0.083, "by_their_bonds_alone": 0.00049, "in_the_pure_crystal": 2.5}, "2 THz": {"by_the_defects": 0.3, "by_their_mass_alone": 0.29, "by_their_bonds_alone": 0.0016, "in_the_pure_crystal": 4.5}, "3 THz": {"by_the_defects": 2.1, "by_their_mass_alone": 2.0, "by_their_bonds_alone": 0.0095, "in_the_pure_crystal": 5.9}, "4 THz": {"by_the_defects": 13, "by_their_mass_alone": 11, "by_their_bonds_alone": 0.042, "in_the_pure_crystal": 6.4}, "6 THz": {"by_the_defects": 180, "by_their_mass_alone": 160, "by_their_bonds_alone": 0.71, "in_the_pure_crystal": 13}, "8 THz": {"by_the_defects": 75, "by_their_mass_alone": 73, "by_their_bonds_alone": 3.8, "in_the_pure_crystal": 41}}}, "lowest_resonance": {"frequency_THz": 5.9}, "the_guest's_neighbours": [{"to": "4 B", "distance_Å": 2.03, "stretching_constant_eV_per_Å2": 9.9}], "P's_neighbours_in_the_pure_crystal": [{"to": "4 B", "distance_Å": 1.96, "stretching_constant_eV_per_Å2": 9.5}], "principal_stiffnesses_against_moving_that_atom_alone_eV_per_Å2": {"As": [21.7, 21.7, 21.7], "P in the pure crystal": [22.4, 22.4, 22.4]}}}, "agreement": "At 300 K, 1e20 of these defects per cm³ lower the mean conductivity by 58% in r²SCAN, 60% in HSE06 and 59% in PBEsol. So the methods agree closely on the added resistivity, whose largest value is 1.06 times the smallest. Beside that of the P that it replaces, the guest's mean stiffness is 3% lower in r²SCAN, 3% lower in HSE06 and 3% lower in PBEsol. In every method the change of mass alone scatters more than that of the bonds. The lowest resonance is at 6.3 THz in r²SCAN, 6.3 THz in HSE06 and 5.9 THz in PBEsol.", "structure": {"host": {"cell_in_Å": {"r²SCAN": {"a": 4.532}, "HSE06": {"a": 4.516}, "PBEsol": {"a": 4.521}}, "sites_in_r²SCAN": [["B", "4a", 0.0, 0.0, 0.0], ["P", "4c", 0.25, 0.25, 0.25]], "starting_structure": "a measured one from the Crystallography Open Database"}, "the_guest's_place_in_r²SCAN_as_fractions_of_the_cell": [0.25, 0.25, 0.25], "nearby_atoms_in_r²SCAN_in_Å_from_the_guest_with_x_along_a_and_y_in_the_plane_of_a_and_b": [["As", 0.0, 0.0, 0.0], ["B", -1.18, -1.18, -1.18], ["B", 1.18, 1.18, -1.18], ["B", 1.18, -1.18, 1.18], ["B", -1.18, 1.18, 1.18], ["P", 2.28, 2.28, 0.0], ["P", -2.28, -2.28, 0.0], ["P", -2.28, 0.0, -2.28], ["P", 0.0, 2.28, -2.28], ["P", 2.28, 0.0, 2.28], ["P", 0.0, -2.28, 2.28], ["P", 2.28, -2.28, 0.0], ["P", 0.0, -2.28, -2.28], ["P", 2.28, 0.0, -2.28], ["P", -2.28, 2.28, 0.0], ["P", -2.28, 0.0, 2.28], ["P", 0.0, 2.28, 2.28]]}, "notes": {"on all the methods": ["These values are for this defect alone, spread at random, with no clusters or precipitates. The higher concentrations may be far more than the crystal can dissolve.", "Spin–orbit coupling is left out.", "In r²SCAN, the added resistivity at 1e20 per cm³ changes by 0.19% without the finest mesh of wavevectors, by relaxation times, and by 0.11% if the second neighbours' own force constants come from the strain alone.", "The pure crystal's own force constants and scattering rates were calculated once beforehand, in 77 core-hours, which the runs below leave out."]}, "run_times": ["r²SCAN relaxation in VASP (64 atoms): 233 s on 32 vCPUs (AMD EPYC).", "r²SCAN relaxation in VASP, 2 runs (64 to 216 atoms): 37 to 360 s each on 16 vCPUs (AMD EPYC).", "r²SCAN force constants in VASP, 3 runs (64 to 216 atoms): 278 to 935 s each on 16 vCPUs (Intel Xeon).", "the change in the force constants, and the supercell's stability, 4 runs: 2 s each on 4 vCPUs (AMD EPYC).", "the T-matrix, and the Boltzmann equation in phono3py, 3 runs: 295 to 471 s each on 16 vCPUs (AMD EPYC, Intel Xeon).", "the scattering's phase shifts, for any resonances, 3 runs: 80 to 95 s each on 16 vCPUs (AMD EPYC).", "HSE06 relaxation in VASP (64 atoms): 137 s on 16 vCPUs (Intel Xeon).", "HSE06 force constants in VASP (64 atoms): 380 s on 16 vCPUs (Intel Xeon).", "PBEsol relaxation in VASP (64 atoms): 21 s on 16 vCPUs (Intel Xeon).", "PBEsol force constants in VASP (64 atoms): 93 s on 16 vCPUs (AMD EPYC)."]}